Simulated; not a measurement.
{"formula": "Rb2AgPuBr6", "space_group": "P2_1/c", "property": "orbital make-up of the electronic states", "method": {"name": "r²SCAN+U (U = 1 eV on Pu), with Löwdin's projections of the states", "program": "dft", "known_error": "We haven't tested it with a U on an f shell, and without a U another choice of orbitals often changes a share by 10 to 60% of itself, and typically moves a centre by 0.1 eV, or by 0.3 for an early metal's d and 0.7 for a metal's p."}, "notes": ["The DFT code projects the states on free atoms' orbitals, made orthogonal by Löwdin's method, and our own script averages over energy, so counts and shares are approximate.", "A shell's centre is the mean energy of the middle 80% of its filled states, over all its element's atoms, and its marks are the means around their 10% and 90% points. Its count includes its share of the bonds, so a formally empty shell has one too.", "Energies are from the valence-band top, and states are counted down to −12 eV, or −17 for Rb 4p, Pu 6d and Br 4p. A shell may have gaps between its marks, so its centre is a mean and needn't be a level. Weight in a distant band can pull a mark far out, and the centre too.", "The U lowers the filled states of the shell that it acts on and raises the empty ones, so these figures depend on its size.", "In reality the 5f states of Pu are much changed by spin–orbit coupling and by correlation, which are left out, so their figures are only a rough guide.", "The shares of the highest filled and the lowest empty state are means over any states that are degenerate with them. Those within 0.3 eV can differ, since a flatter band nearby can outweigh that state.", "The rest of the states lies in shells that aren't named, such as most elements' outer s, or in no orbital, as between the atoms. Most metals' empty p shells aren't projected on, so their neighbours' counts and shares take in part of that weight.", "The d shell of Pu is wide enough to take in part of the neighbours' states, so its weight in the filled states can be too high.", "These states are calculated without spin–orbit coupling, which would split Br 4p and Rb 4p.", "The remaining notes are on the crystal's structure and ground state.", "r²SCAN+U can choose the wrong magnetic order, or give one to a crystal that really has none."], "caution": "The crystal's structure or ground state is in some doubt; see the notes after the results.", "values": {"filled_shells": {"Rb 4p": {"electrons_per_atom": 6.0, "centre_eV": -10.07, "lower_mark_eV": -10.1, "upper_mark_eV": -10.0}, "Ag 4d": {"electrons_per_atom": 9.9, "centre_eV": -2.18, "lower_mark_eV": -3.4, "upper_mark_eV": -0.8}, "Pu 6d": {"electrons_per_atom": 1.9, "centre_eV": null, "lower_mark_eV": null, "upper_mark_eV": -1.7}, "Pu 5f": {"electrons_per_atom": 5.3, "centre_eV": -0.65, "lower_mark_eV": -2.0, "upper_mark_eV": -0.1}, "Br 4p": {"electrons_per_atom": 5.5, "centre_eV": -2.12, "lower_mark_eV": -3.3, "upper_mark_eV": -1.1}}, "shares_within_0.3_eV_of_the_valence_band_top_percent": {"Pu 5f": 77, "Br 4p": 17, "Ag 4d": 5, "the rest": 1}, "shares_within_0.3_eV_of_the_conduction_band_bottom_percent": {"Pu 5f": 91, "Br 4p": 6, "the rest": 2}, "shares_of_the_highest_filled_state_percent": {"Br 4p": 45, "Pu 5f": 34, "Ag 4d": 19, "the rest": 2}, "shares_of_the_lowest_empty_state_percent": {"Pu 5f": 92, "Br 4p": 4, "the rest": 4}, "other_spins_edge_below_the_valence_band_top_eV": 0.41, "other_spins_edge_above_the_conduction_band_bottom_eV": 1.59, "top_and_bottom_have_opposite_spins": false}, "structure": {"cell": {"a": 7.732, "b": 8.104, "c": 13.518, "beta": 124.3}, "sites": [["Rb", "4e", 0.2262, 0.0695, 0.749], ["Ag", "2a", 0, 0, 0], ["Pu", "2d", 0.5, 0, 0.5], ["Br", "4e", 0.1565, 0.1989, 0.458], ["Br", "4e", 0.2651, 0.703, 0.4609], ["Br", "4e", 0.3273, 0.0124, 0.247]], "relaxed_in": "r²SCAN+U (U = 1 eV on Pu)", "starting_structure": "a calculated one from the Alexandria database"}, "ground_state": {"method": "r²SCAN+U", "program": "dft", "energy_above_hull_meV_per_atom": 17, "magnetic_order": "ferromagnetic", "kind_of_order_is_decided_in_this_method": false}, "notes_on_the_results": {"notes": ["Part of Pu 6d lies far down, among the s bands, which pull its lower mark down to −14.3 eV, and can pull its centre too, which comes out at −4.75 eV, so neither is given as a value.", "The highest energy at which Rb 4p holds most of the states is −10.01 eV, and the next band begins 5.85 eV above that.", "The remaining notes are on the crystal's structure and ground state.", "The ground state's moments on plutonium are the spins alone, without the orbital moments that spin–orbit coupling brings. The real moments on plutonium, and their order, may be quite different, or they may vanish.", "The magnetic order is undecided, since the lowest states are too close to rank with confidence. The spins lie 7.7 Å or more apart and hardly couple, so they would be paramagnetic at all but the lowest temperatures.", "The gap depends on the order: in r²SCAN+U and on the same k-points, another state, with opposed spins and no net moment, has a gap that is 0.09 eV wider.", "The electrons with a U may settle in several states, and this is the lowest that a search found in this cell."]}, "run_times": {"this_property": ["r²SCAN+U single point with density of states (20 atoms, 36 k-points, 245-point k-mesh for the density of states, spin-polarised): 4.0 min on 16 vCPUs (Intel Xeon)."]}}